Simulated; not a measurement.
{"formula": "Rb2Zn2AsP", "space_group": "P-6m2", "property": "point defect", "of": {"defect": "Zn vacancy", "site": ["Zn", "1f", "2/3", "1/3", 0.5]}, "method": {"name": "HSE06 supercell at one k-point, with the atoms held where r²SCAN+rVV10 left them after a search in PBEsol, and corrected for its size, with a higher spin's energy counted from its closed shell's by a second code", "program": "VASP 6.6.1, with our DFT code for the band gap and the permittivities, our DFT code for the step to the valence-band top, our DFT code for the energy of a higher spin against its closed shell, and pydefect 0.10.1 for the correction", "known_error": "This sort of defect wasn't checked systematically, but donors' levels deeper than 0.1 eV were 0.3 eV from measured ones on average, and anion vacancies' 0.5 eV. Any check of this hybrid's levels against measurement, here or in the notes, used r²SCAN's step from the supercell's highest filled level to the valence-band top. None was repeated with the hybrid's own step, which is used here. That step is calculated in our DFT code, and is taken to be the same in VASP. None of those checks against measurement had a state whose energy was counted from its closed shell's by a second code, as one is here."}, "notes": ["Charges from +2 to −2 were calculated, in a supercell of 54 atoms whose images lie 10.8 Å apart. There, at one mean-value k-point, away from Γ, VASP relaxed 19 defect structures with PBEsol, and then, with r²SCAN+rVV10, the best at each charge that the defect held. A relaxation stops, often at its first step in the second functional, once it is predicted to gain under 4 meV more in the first or 8 meV in the second, and that gain is counted. One that runs out of steps may have up to 50 meV left. The size correction (after Kumagai and Oba) uses a static permittivity of 6.7 to 13.0 by axis. Of two sites it is on the one that is lowest at a charge of −2, by 0.05 eV in PBEsol. Its other charges were started only there, and on another site its levels may differ."], "caution": "Some of these results are doubtful; see the notes after them.", "structure": {"cell": {"a": 4.144, "c": 10.777}, "sites": [["Rb", "2g", 0, 0, 0.2472], ["Zn", "1c", "1/3", "2/3", 0], ["Zn", "1f", "2/3", "1/3", 0.5], ["As", "1d", "1/3", "2/3", 0.5], ["P", "1e", "2/3", "1/3", 0]], "relaxed_in": "r²SCAN+rVV10", "starting_structure": "a calculated one from the Open Quantum Materials Database"}, "values": {"host_band_gap_eV": 1.18, "stable_charges": [0, -1, -2], "transition_levels": [{"charges": "0/-1", "above_valence_band_eV": null, "below_conduction_band_eV": null}, {"charges": "-1/-2", "above_valence_band_eV": 1.09, "below_conduction_band_eV": 0.09}]}, "ground_state": {"method": "r²SCAN+rVV10", "program": "our DFT code", "energy_above_hull_meV_per_atom": 7, "magnetic_order": "none"}, "notes_on_the_results": {"notes": ["VASP then ran HSE06 on five of the defect's structures and on the perfect cell, with the atoms held. Those are the states that were stable in r²SCAN or might become so, and the hybrid hasn't tested any other charge. The valence-band top is the perfect cell's highest level, moved by HSE06's own step from its k-point to the true top, and the gap of 1.2 eV is HSE06's by our DFT code. The step from the perfect cell's highest filled level to the valence-band top is 0.30 eV, by two HSE06 runs in our DFT code on r²SCAN+rVV10's structures: the perfect supercell at its one k-point, and the crystal's own cell on a k-mesh. Having only one k-point shifts that level, usually downwards through the exact exchange, and counting the step from it cancels that error.", "A carrier that is widely spread in r²SCAN isn't shown to be localised in the hybrid. In so small a cell its exchange with itself and the size correction then make its level too deep, so that isn't settled. In our tests such acceptors came out 0.15 to 0.35 eV deeper than measured.", "A hybrid can put a charge's structures and spins in another order than r²SCAN+rVV10 does, and tends to favour bonds between anions. So any other one that r²SCAN+rVV10 had relaxed was to be repeated too, if by r²SCAN+rVV10's differences of energy it would come within 0.2 eV of being stable in HSE06, or within 0.8 eV where it has more such bonds than r²SCAN+rVV10's choice. That added one run, at a charge of 0, but that changes none of the stable states.", "As the Fermi level rises through the gap, the defect's charge goes from 0 to −1, then −2. (0/−1) isn't settled, and came out 0.23 eV above the valence-band top and 0.95 eV below the conduction-band bottom. (−1/−2) lies 1.09 eV above the valence-band top and 0.09 eV below the conduction-band bottom. No positive state was found to be stable in the gap (though the crossing (+2/0) lies only 0.09 eV inside the valence band).", "Counting from the valence-band top, the study from r²SCAN+rVV10's energies, in the same gap, has (0/−1) not settled; (−1/−2) at 1.15 eV.", "At a charge of −2, its 3 nearest As (at first 2.39 Å away) move about 0.1 Å inwards. At a charge of −1, with one unpaired electron and 37% of the atoms' spin on one As, its 3 nearest As (at first 2.39 Å away) move about 0.05 Å inwards. At a charge of 0, with two unpaired electrons and 61% of the atoms' spin on three As, its 3 nearest As (at first 2.39 Å away) move by under 0.05 Å on average.", "Where a closed shell's last filled and first empty orbitals lay close in energy and were at least partly localised, our DFT code relaxed it in r²SCAN+rVV10 both without spin and as a triplet. For the charge of 0, where they lay 0.47 eV apart, the triplet was then relaxed in VASP too, and there it lies 0.21 eV higher than the closed shell. Our DFT code then ran HSE06 on both spins, each held at its own structure in r²SCAN+rVV10. The higher spin's energy is VASP's for the closed shell plus our DFT code's difference, and its atoms' spins are our DFT code's, by Hirshfeld's partition. In HSE06 the triplet at 0 is 0.08 eV higher than the closed shell, but the triplet is kept, since the other's wide orbital gains too much by exchange with itself in so small a cell. That is too near for HSE06 to settle the spin. No state with opposed spins and no net moment was sought.", "At a charge of 0 or above, the vacancy's holes can bond the anions around it in many ways. So further starting structures brought those anions together, or moved one towards the empty site. The most promising new structures, if any, were also relaxed in r²SCAN+rVV10, and count where it finds them clearly lower. A still lower one isn't ruled out. That near the conduction-band bottom, and at so high a charge, (−1/−2) may not lie in the gap at all, given the error of the correction for the cell's size.", "These further numbers aren't settled. Another state at a charge of 0 isn't counted, since a carrier has a wide orbital, which in so small a cell gains too much by exchange with itself. If it is counted, then by HSE06's own states, at +2, +1, 0, −1 and −2, (0/−1) lies 0.31 eV above the valence-band top. The energy of so spread a hole depends on the cell. At its one k-point, the perfect crystal's highest filled level lies 0.30 eV below the valence-band top, and the hole gains up to 0.09 eV by exchange with itself.", "Each charge's spin was chosen at a k-point that splits degenerate levels, and in PBEsol unless another came close there or a triplet was run as above, so a higher one may be the true one.", "The remaining notes are on the crystal's structure and ground state.", "At its size, the gap in r²SCAN+rVV10 is typically 20 to 40% too narrow, by our tests, and can be under half the real one."]}, "run_times": {"this_property": ["Our DFT code, r²SCAN single point, 2 runs (6 atoms): 12 s (324 k-points) and 13 s (108 k-points) on 4 vCPUs (Intel Xeon).", "Our DFT code, r²SCAN single point with band energies, 3 runs (6 atoms): from 11 s (192 k-points, bands at 3 k-points) to 33 s (192 k-points, bands at 87 k-points) on 4 vCPUs (Intel Xeon), summing to 56 s.", "Our DFT code, HSE06 single point with band energies (6 atoms, 147 k-points, bands at 1 k-point): 38 s on 16 vCPUs (Intel Xeon).", "Our DFT code, r²SCAN DFPT Γ-point phonons, permittivity and Born charges with their ground state (6 atoms, 192 k-points, 3,200-point k-mesh for the density and further k-points of its own for the field's response): 1.7 min on 16 vCPUs (Intel Xeon).", "pydefect, finite-size charge corrections, 24 runs: 2 to 6 s each on 4 vCPUs, summing to 56 s.", "Our DFT code, r²SCAN+rVV10 relaxation of a supercell's atoms, to compare its spins, 2 runs (53 atoms, 1 k-point): 34 s (2 steps) and 2.6 min (spin-polarised, 4 steps) on 4 vCPUs (Intel Xeon).", "Our DFT code, HSE06 single point of a supercell, to compare its spins, 2 runs (53 atoms, 1 k-point): 84 s and 3.2 min (spin-polarised) on 4 vCPUs (Intel Xeon).", "Our DFT code, HSE06 single point of the perfect supercell for the step to the valence-band top (54 atoms, 1 k-point): 23 s on 16 vCPUs (Intel Xeon).", "Our DFT code, HSE06 single point with band edges for the step to the valence-band top (6 atoms, 147 k-points): 13 s on 16 vCPUs (Intel Xeon).", "Its runs, timed or not, include those on the perfect crystal, and the semilocal search for the defect's structures."]}}